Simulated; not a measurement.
{"formula": "TlCl", "space_group": "Pm-3m", "property": "an insulator's gap by self-consistent GW, the same whatever the starting functional", "method": {"name": "QSGW, starting from the crystal as relaxed in r²SCAN+rVV10", "program": "VASP 6.6.1; our DFT code", "as_run": ["QSGW, by VASP on top of our DFT code's G₀W₀, on the structure that r²SCAN+rVV10 relaxed in our DFT code, without spin–orbit coupling or phonons. Starting from HSE06, the levels and orbitals are iterated in both G and the screening."], "by_quantity": ["band gap, least direct gap: QSGW"], "in_general": "Quasiparticle self-consistent GW iterates the levels and orbitals until they reproduce themselves, so it doesn't depend on the starting functional. Its screening lacks the attraction between electrons and holes and is too weak, so its gaps were 0.55 eV wider than measured ones on average over 154 crystals (Großmann and colleagues, 2025). Spin–orbit coupling and phonons, which both narrow gaps, are left out. Our DFT code calculates the first step and VASP the further cycles. Our own scripts extrapolate the first step in plane waves and k-points, add the cycles' change, corrected for their coarse mesh, and interpolate onto denser bands."}, "notes": ["QSGW, by VASP on top of our DFT code's G₀W₀, on the structure that r²SCAN+rVV10 relaxed in our DFT code, without spin–orbit coupling or phonons. Starting from HSE06, the levels and orbitals are iterated in both G and the screening.", "Spin–orbit coupling on Tl can narrow the gap by tenths of an eV or more where its p or d states form a band edge, above all a degenerate one."], "values": {"band_gap_by_QSGW_in_eV": 4.28, "least_direct_gap_by_QSGW_in_eV": 4.28}, "structure": {"cell": {"a": 3.794}, "sites": [["Tl", "1a", 0, 0, 0], ["Cl", "1b", 0.5, 0.5, 0.5]], "relaxed_in": "r²SCAN+rVV10", "starting_structure": "a measured one from the Crystallography Open Database"}, "notes_on_the_results": {"notes": ["Band gap by QSGW: 4.28 eV, direct, at X.", "Between the two edge states HSE06 gives a gap of 2.73 eV, one step of GW from it gives 3.77 and QSGW gives 4.28."], "on_the_method": {"caveats": ["The numerical error is about ±0.09 eV, its largest part from the first step's extrapolations."], "uncertainty_of_the_calculation": {"band gap": "0.09 eV"}}}, "run_times": {"this_calculation": ["Our DFT code, G₀W₀@HSE06 quasiparticle energies with their ground state, 2 runs (2 atoms, 134 bands, 100 eV screening cutoff): 3.3 min (4×4×4 k-mesh) and 5.6 min (128 k-points) on 4 vCPUs (Intel Xeon).", "Our DFT code, G₀W₀@r²SCAN quasiparticle energies with their ground state, 4 runs (2 atoms, 2×2×2 k-mesh): from 12 s (134 bands, 100 eV screening cutoff) to 8.2 min (1,006 bands, 400 eV screening cutoff) on 4 vCPUs (Intel Xeon), summing to 17 min.", "Our DFT code, r²SCAN+rVV10 single point with band energies (2 atoms, 256 k-points, bands at 10 k-points): 12 s on 4 vCPUs (Intel Xeon)."]}}